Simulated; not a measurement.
{"formula": "SrMg6Ni6", "space_group": "Immm", "property": "electric field gradients and quadrupole couplings", "method": {"name": "r²SCAN", "program": "our DFT code", "known_error": "In our tests on 74 crystals, 83 quadrupole couplings of various elements lay typically 10% from the measured ones, and within 25% four times in five, though small ones can be far off."}, "notes": ["The gradients are for atoms at rest. Vzz is the tensor's principal value of largest size. A coupling is the size of eQVzz/h, for the isotope's tabulated quadrupole moment Q (Stone, IAEA, INDC(NDS)-0833, 2021). A site's number counts its element's sites in the structure's order."], "caution": "Some of these results are doubtful; see the notes after them.", "structure": {"cell": {"a": 5.133, "b": 8.845, "c": 9.033}, "sites": [["Sr", "2a", 0, 0, 0], ["Mg", "4g", 0, 0.3357, 0], ["Mg", "4i", 0, 0, 0.3491], ["Mg", "4j", 0.5, 0, 0.1932], ["Ni", "4h", 0, 0.2619, 0.5], ["Ni", "8k", 0.25, 0.25, 0.25]], "relaxed_in": "r²SCAN", "starting_structure": "a calculated one from the Alexandria database"}, "values": {"sites": {"Sr": {"Vzz_1e21_V_per_m2": -0.5, "asymmetry": 0.83, "isotope": "87Sr", "quadrupole_coupling_size_MHz": 3.67, "highest_NQR_line_MHz": 0.577}, "Mg1": {"Vzz_1e21_V_per_m2": 2.35, "asymmetry": 0.06, "Vzz_axis": "along b (along its bonds to Mg and Sr)", "isotope": "25Mg", "quadrupole_coupling_size_MHz": 11.3, "highest_NQR_line_MHz": 3.39}, "Mg2": {"Vzz_1e21_V_per_m2": -1.97, "asymmetry": 0.23, "Vzz_axis": "along b", "isotope": "25Mg", "quadrupole_coupling_size_MHz": 9.5, "highest_NQR_line_MHz": 2.82}, "Mg3": {"Vzz_1e21_V_per_m2": -2.58, "asymmetry": 0.07, "Vzz_axis": "along b", "isotope": "25Mg", "quadrupole_coupling_size_MHz": 12.4, "highest_NQR_line_MHz": 3.72}, "Ni1": {"Vzz_1e21_V_per_m2": -3.26, "asymmetry": 0.28, "isotope": "61Ni", "quadrupole_coupling_size_MHz": 12.8, "highest_NQR_line_MHz": 6.46}, "Ni2": {"Vzz_1e21_V_per_m2": -3.48, "asymmetry": 0.47, "isotope": "61Ni", "quadrupole_coupling_size_MHz": 13.6, "highest_NQR_line_MHz": 7.06}}}, "ground_state": {"method": "r²SCAN", "program": "our DFT code", "energy_above_hull_meV_per_atom": 97, "magnetic_order": "none"}, "notes_on_the_results": {"notes": ["The gradient at Ni1 and Ni2 is less sure than the known error says. In our repeats of gradients over 0.3 × 10²¹ V/m² that passed our other checks, our DFT code's and VASP's sizes differed by over a quarter at 17 of 48 sites of Ni and 12 of 44 of Ir, against 4% of all others.", "At Sr, Ni1 and Ni2, a coarser mesh of k-points may change the gradient by up to a quarter, or by 0.04 × 10²¹ V/m² where it is small.", "Where the asymmetry is near 1, Vzz's sign and axis say little."]}, "run_times": {"this_property": ["Our DFT code, r²SCAN single point with electric field gradients, 2 runs (13 atoms): 20 s (500 k-points) and 33 s (1,215 k-points) on 16 vCPUs (Intel Xeon)."]}}